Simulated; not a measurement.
{"formula": "C8H20N4P2S2", "space_group": "P2_1/c", "property": "band gap", "method": {"name": "HSE06, without phonons or spin–orbit coupling, but for the values that name the coupling", "program": "dft", "known_error": ""}, "notes": ["Coordinates of k are in the reciprocal axes of the conventional cell."], "structure": {"cell": {"a": 6.33, "b": 11.765, "c": 10.788, "beta": 115.67}, "sites": [["C", "4e", 0.0953, 0.0103, 0.0678], ["C", "4e", 0.0838, 0.6677, 0.1134], ["C", "4e", 0.1252, 0.1787, 0.7662], ["C", "4e", 0.3313, 0.5415, 0.6084], ["H", "4e", 0.0507, 0.6848, 0.818], ["H", "4e", 0.0645, 0.59, 0.0544], ["H", "4e", 0.138, 0.1027, 0.8267], ["H", "4e", 0.1236, 0.7379, 0.0609], ["H", "4e", 0.2258, 0.6582, 0.2167], ["H", "4e", 0.2529, 0.1748, 0.7234], ["H", "4e", 0.336, 0.5944, 0.527], ["H", "4e", 0.3776, 0.0546, 0.3107], ["H", "4e", 0.3818, 0.5937, 0.7009], ["H", "4e", 0.4633, 0.4743, 0.6323], ["P", "4e", 0.1842, 0.1972, 0.3731], ["N", "4e", 0.0466, 0.0746, 0.1496], ["N", "4e", 0.2156, 0.0895, 0.2794], ["S", "4e", 0.4662, 0.204, 0.5473]], "relaxed_in": "r²SCAN+rVV10", "starting_structure": "a measured one from the Crystallography Open Database"}, "values": {"band_gap_eV": 3.84, "gap_type": "indirect", "valence_top_at": "Γ", "conduction_bottom_at": "zone-boundary point k = (0.5, 0, 0)", "least_direct_gap_eV": 3.89, "least_direct_gap_at": "zone-boundary point k = (0.5, 0, 0)", "band_gap_with_spin_orbit_eV": 3.84}, "ground_state": {"method": "r²SCAN+rVV10", "program": "dft", "energy_above_hull_meV_per_atom": 147, "band_gap_eV": 2.98, "magnetic_order": "none"}, "notes_on_the_results": {"notes": ["Spin–orbit coupling doesn't change the gap in r²SCAN on this structure, and so is taken not to change HSE06's."]}, "run_times": {"this_property": ["HSE06 single point with band energies (72 atoms, 12 k-points, bands at 6 k-points): 49 s on 32 vCPUs (Intel Xeon).", "r²SCAN single point, 2 runs (72 atoms): 5 s (12 k-points) and 25 s (60 k-points) on 16 vCPUs.", "r²SCAN single point with band energies, 3 runs (72 atoms, 12 k-points): from 24 s (bands at 21 k-points) to 37 s (bands at 64 k-points) on 16 vCPUs (Intel Xeon), summing to 85 s.", "r²SCAN+SOC single point with band energies (72 atoms, 12 k-points, with a search for the band edges over many further k-points): 18 s on 16 vCPUs (AMD EPYC).", "Together these used 62 vCPU-minutes.", "Of these, the runs added for a study of the band edges with spin–orbit coupling (methods run: r²SCAN, r²SCAN+SOC) used 35 vCPU-minutes.", "A calculation may also rest on runs that weren't added for it."]}}